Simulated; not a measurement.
{"formula": "CaFe2Br8", "space_group": "C2/m", "property": "relaxed structure and formation energy", "method": {"name": "r²SCAN+U+rVV10 (U = 2.5 eV on Fe)", "program": "dft", "known_error": "On oxides and halides with a U in our tests, it missed measured formation enthalpies by 0.03 eV per atom and volumes by 2% on average. Its competing phases and elements may have used any of our builds. Put on one zero, their energies agreed within 0.13 meV per atom in nine of ten, but about one magnetic run in fifty ended in another state."}, "notes": ["A learned potential took the relaxation's first steps, and DFT finished it. No distortion of lower symmetry was looked for, except any that an order of spins or orbitals brings, so the crystal may be unstable against one.", "The hull is built from a list of measured and predicted phases of these elements, in the same method. Most of those were relaxed by a learned potential and then loosely by DFT, which in a few left the potential's cell as it was.", "The energies of the metals with a U, and of O₂, F₂ and Cl₂, each have a shift that is fitted to measured formation enthalpies.", "A label such as Br1 counts that element's sites, in the structure's order.", "The formation energy is relative to fcc Ca, Fe's fitted energy and solid Br₂.", "Our list of phases has no other structure of this formula, so none was compared.", "Its gap is called direct or indirect in the zone of the magnetic cell, which is twice as large as the crystal's primitive cell and folds its bands.", "In our tests on five chlorides and bromides, the gap in r²SCAN with a U was up to 1.5 eV too narrow.", "r²SCAN+U+rVV10 can choose the wrong magnetic order, or give one to a crystal that really has none."], "caution": "Some of these results are doubtful; see the notes after them.", "values": {"formation_energy_eV_per_atom": -1.059, "energy_above_hull_meV_per_atom": 46, "band_gap_eV": 2.11, "gap_is_direct": true, "least_direct_gap_eV": 2.11, "density_g_per_cm3": 3.68, "volume_Å3_per_atom": 32.44, "magnetic_order": "antiferromagnetic", "kind_of_order_is_decided_in_this_method": true, "net_moment_μB_per_formula_unit": 0.0, "dimensions_of_bonding": 1, "is_polar": false, "nearest_neighbours_Å": {"Fe–Br": 2.3, "Ca–Br": 2.89}, "neighbours": {"Ca": "6 Br at 2.89 Å [CaBr₆ octahedron, angles 81 to 99°]", "Fe": "4 Br (1 at 2.30, 1 at 2.37 and 2 at 2.39 Å) [FeBr₄ tetrahedron, angles 103 to 112°]", "Br1": "1 Fe at 2.37 Å and 1 Ca at 2.89 Å", "Br2": "1 Fe at 2.30 Å", "Br3": "1 Fe at 2.39 Å and 1 Ca at 2.89 Å"}, "shortest_distances_of_other_pairs_Å": {"Ca–Fe": 3.64}, "lowest_mixture_of_other_formulas": [{"formula": "FeBr3", "space_group": "R-3", "share_of_atoms": 0.727, "formation_energy_eV_per_atom": -0.658, "structure_is_from": "the Materials Project"}, {"formula": "CaBr2", "space_group": "R-3m", "share_of_atoms": 0.273, "formation_energy_eV_per_atom": -2.298, "structure_is_from": "Alexandria"}], "energy_above_that_mixture_meV_per_atom": 46}, "structure": {"cell": {"a": 13.808, "b": 7.906, "c": 6.567, "beta": 95.28}, "sites": [["Ca", "2a", 0, 0, 0], ["Fe", "4i", 0.1806, 0, 0.6291], ["Br", "4i", 0.1785, 0, 0.2676], ["Br", "4i", 0.3407, 0, 0.7613], ["Br", "8j", 0.0926, 0.2363, 0.7434]], "relaxed_in": "r²SCAN+U+rVV10 (U = 2.5 eV on Fe)", "before_relaxation": {"source": "a calculated one from the Alexandria database", "space_group": "C2/m", "cell": {"a": 12.885, "b": 10.341, "c": 6.685, "beta": 97.09}, "sites": [["Ca", "2a", 0, 0, 0], ["Fe", "4i", 0.1979, 0, 0.6492], ["Br", "4i", 0.1919, 0, 0.2919], ["Br", "4i", 0.3711, 0, 0.7824], ["Br", "8j", 0.1075, 0.1828, 0.7628]]}}, "notes_on_the_results": {"notes": ["The crystal's relaxation moved far from the starting structure.", "Through its 6 Br, Ca shares edges with 2 Fe, and corners with 2 Fe. Through its 4 Br, Fe shares an edge with 1 Ca, and a corner with 1 Ca.", "The strongest bonds, judged by their lengths, form chains, and the shortest contact between those is Br–Br at 3.79 Å.", "The CaBr₂ in the mixture lies 7 meV per atom below a measured form, which is in space group Pnnm (COD 4031227).", "Occupations of the d shells' natural orbitals, out of 1 for each spin, with U = 2.5 eV on Fe: Fe, majority 1.00 × 5 and minority 0.29, 0.27, 0.25, 0.14, 0.11."]}, "run_times": {"relaxation_and_ground_state": ["The learned potential PET-OMat, first guess at the structure, which DFT may not use (11 atoms): 9 s on 4 vCPUs (AMD EPYC).", "r²SCAN+U+rVV10 single point, 9 runs (11 atoms): from 9 s (24 k-points, light settings) to 31 s (24 k-points, spin-polarised) on 4 vCPUs (Intel Xeon), summing to 3.5 min.", "r²SCAN+U+rVV10 single point, 17 runs (spin-polarised, light settings): from 5 s (22 atoms, 12 k-points) to 18 s (22 atoms, 24 k-points) on 16 vCPUs, summing to 2.8 min.", "r²SCAN+U+rVV10 relaxation, 4 runs (spin-polarised): from 8 s (11 atoms, 30 k-points, 2 steps) to 52 s (22 atoms, 60 k-points, 5 steps) on 16 vCPUs, summing to 87 s.", "r²SCAN+U+rVV10 single point with band energies, 2 runs (22 atoms, 60 k-points, spin-polarised): 25 s (bands at 25 k-points) and 53 s (bands at 42 k-points) on 16 vCPUs.", "Together these used 1.7 vCPU-hours."]}}